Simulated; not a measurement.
{"material": "amorphous Pr₀.₇Zr₀.₃O₁N₀.₄₃ on GaN", "family": "amorphous insulators on GaN and silicon carbide", "design": {"channel": "GaN", "host": "Pr", "guest": "Zr", "share": 0.3, "nitrogen": 0.3}, "what": "one periodic stack of amorphous Pr₀.₇Zr₀.₃O₁N₀.₄₃ and GaN(0001), with two interfaces", "formula": "Ga120Pr28Zr12H18N140O45", "method": "Quenched from the melt with the learned potential PET-MAD, and partly relaxed in r²SCAN (our DFT code) with the channel's inner planes held. The barriers use this stack's line-up, HSE06 edges for the channel, and dielectric-dependent PBE0 edges for the vibrating glass. The channel is two mirrored halves, whose backs are capped with hydrogen and face each other across a gap.", "check_against_measurements": {"summary": "Barriers for holes were compared with 18 photoemission values from three groups, mostly of simple oxides on GaN. A change of insulator within one group's values was 0.63 eV off, against 1.03 eV for predicting no change, but among the metal oxides alone it was hardly better than predicting no change. Barriers for electrons failed the same check (1.6 eV off, no better than no change), and oxynitrides, the interface's own dipole and the other properties are unchecked.", "properties": {"barrier for holes": {"bar": "missed, with an error in a change of 0.63 eV, where 0.5 was allowed and predicting no change gives 1.03", "least_change_taken_as_resolved": "0.65 eV"}}, "failed": {"barrier for electrons": "an error in a change of 1.63 eV, against a bar of 0.50 and 1.60 for predicting no change"}}, "known_limit": "Against 12 measured cases on GaN and SiC, ten of this method's conduction edges were within about 0.8 eV, as often high as low. MgO's was about 3 eV too low, and that of an oxide of Al and Ti 1.5 eV too high. So a change in the barrier for electrons between insulators was no better than predicting none. Where our DFT code holds a lanthanide's 4f shell in the core, it uses pslibrary's PAW files with an added f projector. That projector was set by agreement with VASP, so a repeat in VASP isn't wholly independent.", "caveats": ["The learned potential treated Pr as La. DFT has Pr with its 4f shell in the core, so the edges leave out any 4f levels.", "By our own rule, a cell is partly crystallised if its cations' strongest Bragg peak is over half a perfect crystal's. Glassy ones have 0.15 to 0.4 of it, and some lie between.", "The hybrid's gaps of these glasses can miss those of real films by about 2 eV either way. Silica's is 9.9 eV against a measured 8.9 (Afanas'ev and Stesmans, 2000), and MgO's barriers on GaN are 2.3 eV for holes and 0.1 for electrons, against a measured 1.2 and 2.8 (Supardan and colleagues, 2019)."], "quench_ps": 13.8, "partly_crystallised": false, "strongest_bragg_peak_of_the_cations": 0.276, "barriers_ev": {"electrons": 0.681, "holes": -0.34}, "r2scan_gap_at_one_k_point_ev": 0.118, "largest_force_left_ev_angstrom": 0.441, "structure_from_learned_potential": {"lattice_angstrom": [[9.567, 5.524, 0.0], [-9.567, 5.524, 0.0], [0.0, 0.0, 48.206]], "sites_fractional": [["Ga", 0.0004, 0.5037, 0.5815], ["Ga", 0.1655, 0.8332, 0.5744], ["Ga", 0.9946, 0.9987, 0.5857], ["Ga", 0.1608, 0.3306, 0.5843], ["Ga", 0.3366, 0.6691, 0.5815], ["Ga", 0.3323, 0.1713, 0.5823], ["Ga", 0.4933, 0.4983, 0.5821], ["Ga", 0.6685, 0.8349, 0.5823], ["Ga", 0.5035, 0.0045, 0.5745], ["Ga", 0.6669, 0.3462, 0.5828], ["Ga", 0.826, 0.6614, 0.5736], ["Ga", 0.8295, 0.1643, 0.5824], ["N", 0.1688, 0.668, 0.5684], ["N", 0.3329, 0.0029, 0.57], ["N", 0.1621, 0.1637, 0.5703], ["N", 0.3272, 0.4985, 0.5691], ["N", 0.5017, 0.8357, 0.5688], ["N", 0.4963, 0.3336, 0.5685], ["N", 0.6607, 0.6649, 0.5684], ["N", 0.8338, 0.9998, 0.5691], ["N", 0.6667, 0.1758, 0.5691], ["N", 0.8368, 0.5009, 0.5668], ["N", 0.9969, 0.833, 0.5697], ["N", 0.9964, 0.334, 0.5698], ["Ga", 0.1668, 0.6642, 0.5268], ["Ga", 0.334, 0.0027, 0.5262], ["Ga", 0.1656, 0.1669, 0.5288], ["Ga", 0.3318, 0.4984, 0.5282], ["Ga", 0.5004, 0.8317, 0.527], ["Ga", 0.4999, 0.3337, 0.5279], ["Ga", 0.6633, 0.6661, 0.5268], ["Ga", 0.8339, 0.0003, 0.5284], ["Ga", 0.6696, 0.1703, 0.5273], ["Ga", 0.8338, 0.4979, 0.5263], ["Ga", 0.9992, 0.8354, 0.5264], ["Ga", 0.0002, 0.3329, 0.5285], ["N", 0.0, 0.5, 0.5149], ["N", 0.1667, 0.8333, 0.5149], ["N", 0.0, 0.0, 0.5149], ["N", 0.1667, 0.3333, 0.5149], ["N", 0.3333, 0.6667, 0.5149], ["N", 0.3333, 0.1667, 0.5149], ["N", 0.5, 0.5, 0.5149], ["N", 0.6667, 0.8333, 0.5149], ["N", 0.5, 0.0, 0.5149], ["N", 0.6667, 0.3333, 0.5149], ["N", 0.8333, 0.6667, 0.5149], ["N", 0.8333, 0.1667, 0.5149], ["Ga", 0.0, 0.5, 0.4743], ["Ga", 0.1667, 0.8333, 0.4743], ["Ga", 0.0, 0.0, 0.4743], ["Ga", 0.1667, 0.3333, 0.4743], ["Ga", 0.3333, 0.6667, 0.4743], ["Ga", 0.3333, 0.1667, 0.4743], ["Ga", 0.5, 0.5, 0.4743], ["Ga", 0.6667, 0.8333, 0.4743], ["Ga", 0.5, 0.0, 0.4743], ["Ga", 0.6667, 0.3333, 0.4743], ["Ga", 0.8333, 0.6667, 0.4743], ["Ga", 0.8333, 0.1667, 0.4743], ["N", 0.1667, 0.6667, 0.461], ["N", 0.3333, 1.0, 0.461], ["N", 0.1667, 0.1667, 0.461], ["N", 0.3333, 0.5, 0.461], ["N", 0.5, 0.8333, 0.461], ["N", 0.5, 0.3333, 0.461], ["N", 0.6667, 0.6667, 0.461], ["N", 0.8333, 1.0, 0.461], ["N", 0.6667, 0.1667, 0.461], ["N", 0.8333, 0.5, 0.461], ["N", 0.0, 0.8333, 0.461], ["N", 1.0, 0.3333, 0.461], ["Ga", 0.1667, 0.6667, 0.4204], ["Ga", 0.3333, 1.0, 0.4204], ["Ga", 0.1667, 0.1667, 0.4204], ["Ga", 0.3333, 0.5, 0.4204], ["Ga", 0.5, 0.8333, 0.4204], ["Ga", 0.5, 0.3333, 0.4204], ["Ga", 0.6667, 0.6667, 0.4204], ["Ga", 0.8333, 1.0, 0.4204], ["Ga", 0.6667, 0.1667, 0.4204], ["Ga", 0.8333, 0.5, 0.4204], ["Ga", 0.0, 0.8333, 0.4204], ["Ga", 1.0, 0.3333, 0.4204], ["N", 0.0, 0.5, 0.4071], ["N", 0.1667, 0.8333, 0.4071], ["N", 0.0, 0.0, 0.4071], ["N", 0.1667, 0.3333, 0.4071], ["N", 0.3333, 0.6667, 0.4071], ["N", 0.3333, 0.1667, 0.4071], ["N", 0.5, 0.5, 0.4071], ["N", 0.6667, 0.8333, 0.4071], ["N", 0.5, 0.0, 0.4071], ["N", 0.6667, 0.3333, 0.4071], ["N", 0.8333, 0.6667, 0.4071], ["N", 0.8333, 0.1667, 0.4071], ["Ga", 0.0, 0.5, 0.3665], ["Ga", 0.1667, 0.8333, 0.3665], ["Ga", 0.0, 0.0, 0.3665], ["Ga", 0.1667, 0.3333, 0.3665], ["Ga", 0.3333, 0.6667, 0.3665], ["Ga", 0.3333, 0.1667, 0.3665], ["Ga", 0.5, 0.5, 0.3665], ["Ga", 0.6667, 0.8333, 0.3665], ["Ga", 0.5, 0.0, 0.3665], ["Ga", 0.6667, 0.3333, 0.3665], ["Ga", 0.8333, 0.6667, 0.3665], ["Ga", 0.8333, 0.1667, 0.3665], ["N", 0.1667, 0.6667, 0.3533], ["N", 0.3333, 1.0, 0.3533], ["N", 0.1667, 0.1667, 0.3533], ["N", 0.3333, 0.5, 0.3533], ["N", 0.5, 0.8333, 0.3533], ["N", 0.5, 0.3333, 0.3533], ["N", 0.6667, 0.6667, 0.3533], ["N", 0.8333, 1.0, 0.3533], ["N", 0.6667, 0.1667, 0.3533], ["N", 0.8333, 0.5, 0.3533], ["N", 0.0, 0.8333, 0.3533], ["N", 1.0, 0.3333, 0.3533], ["H", 0.3333, 1.0, 0.3321], ["H", 0.1667, 0.1667, 0.3321], ["H", 0.3333, 0.5, 0.3321], ["H", 0.5, 0.8333, 0.3321], ["H", 0.6667, 0.6667, 0.3321], ["H", 0.6667, 0.1667, 0.3321], ["H", 0.8333, 0.5, 0.3321], ["H", 0.0, 0.8333, 0.3321], ["H", 1.0, 0.3333, 0.3321], ["Ga", 0.0023, 0.4954, 0.0011], ["Ga", 0.1641, 0.8312, 0.0083], ["Ga", 0.0081, 0.0041, 0.998], ["Ga", 0.1729, 0.3296, 0.9998], ["Ga", 0.3355, 0.6668, 0.0079], ["Ga", 0.3431, 0.1616, 0.0008], ["Ga", 0.5048, 0.5001, 0.0081], ["Ga", 0.6697, 0.834, 0.9964], ["Ga", 0.5023, 0.0013, 0.0084], ["Ga", 0.6729, 0.3374, 0.9985], ["Ga", 0.83, 0.6658, 0.9967], ["Ga", 0.8419, 0.1678, 0.9965], ["N", 0.1682, 0.6654, 0.0141], ["N", 0.3329, 0.9939, 0.0162], ["N", 0.1765, 0.1661, 0.013], ["N", 0.336, 0.4999, 0.0136], ["N", 0.5043, 0.8334, 0.0128], ["N", 0.5055, 0.3331, 0.0135], ["N", 0.669, 0.6705, 0.0129], ["N", 0.836, 0.9984, 0.0113], ["N", 0.6718, 0.1681, 0.0121], ["N", 0.8378, 0.5038, 0.0123], ["N", 0.9969, 0.8312, 0.012], ["N", 0.0061, 0.3305, 0.0134], ["Ga", 0.1647, 0.6648, 0.0562], ["Ga", 0.333, 0.0008, 0.0569], ["Ga", 0.167, 0.166, 0.0538], ["Ga", 0.3317, 0.4973, 0.056], ["Ga", 0.503, 0.8336, 0.0557], ["Ga", 0.501, 0.3314, 0.0551], ["Ga", 0.6697, 0.6698, 0.0545], ["Ga", 0.8342, 0.0008, 0.0527], ["Ga", 0.6711, 0.1701, 0.0544], ["Ga", 0.8336, 0.5012, 0.0534], ["Ga", 0.9965, 0.8334, 0.0543], ["Ga", 0.0001, 0.3318, 0.0539], ["N", 0.0, 0.5, 0.0672], ["N", 0.1667, 0.8333, 0.0672], ["N", 0.0, 0.0, 0.0672], ["N", 0.1667, 0.3333, 0.0672], ["N", 0.3333, 0.6667, 0.0672], ["N", 0.3333, 0.1667, 0.0672], ["N", 0.5, 0.5, 0.0672], ["N", 0.6667, 0.8333, 0.0672], ["N", 0.5, 0.0, 0.0672], ["N", 0.6667, 0.3333, 0.0672], ["N", 0.8333, 0.6667, 0.0672], ["N", 0.8333, 0.1667, 0.0672], ["Ga", 0.0, 0.5, 0.1078], ["Ga", 0.1667, 0.8333, 0.1078], ["Ga", 0.0, 0.0, 0.1078], ["Ga", 0.1667, 0.3333, 0.1078], ["Ga", 0.3333, 0.6667, 0.1078], ["Ga", 0.3333, 0.1667, 0.1078], ["Ga", 0.5, 0.5, 0.1078], ["Ga", 0.6667, 0.8333, 0.1078], ["Ga", 0.5, 0.0, 0.1078], ["Ga", 0.6667, 0.3333, 0.1078], ["Ga", 0.8333, 0.6667, 0.1078], ["Ga", 0.8333, 0.1667, 0.1078], ["N", 0.1667, 0.6667, 0.121], ["N", 0.3333, 1.0, 0.121], ["N", 0.1667, 0.1667, 0.121], ["N", 0.3333, 0.5, 0.121], ["N", 0.5, 0.8333, 0.121], ["N", 0.5, 0.3333, 0.121], ["N", 0.6667, 0.6667, 0.121], ["N", 0.8333, 1.0, 0.121], ["N", 0.6667, 0.1667, 0.121], ["N", 0.8333, 0.5, 0.121], ["N", 0.0, 0.8333, 0.121], ["N", 1.0, 0.3333, 0.121], ["Ga", 0.1667, 0.6667, 0.1616], ["Ga", 0.3333, 1.0, 0.1616], ["Ga", 0.1667, 0.1667, 0.1616], ["Ga", 0.3333, 0.5, 0.1616], ["Ga", 0.5, 0.8333, 0.1616], ["Ga", 0.5, 0.3333, 0.1616], ["Ga", 0.6667, 0.6667, 0.1616], ["Ga", 0.8333, 1.0, 0.1616], ["Ga", 0.6667, 0.1667, 0.1616], ["Ga", 0.8333, 0.5, 0.1616], ["Ga", 0.0, 0.8333, 0.1616], ["Ga", 1.0, 0.3333, 0.1616], ["N", 0.0, 0.5, 0.1749], ["N", 0.1667, 0.8333, 0.1749], ["N", 0.0, 0.0, 0.1749], ["N", 0.1667, 0.3333, 0.1749], ["N", 0.3333, 0.6667, 0.1749], ["N", 0.3333, 0.1667, 0.1749], ["N", 0.5, 0.5, 0.1749], ["N", 0.6667, 0.8333, 0.1749], ["N", 0.5, 0.0, 0.1749], ["N", 0.6667, 0.3333, 0.1749], ["N", 0.8333, 0.6667, 0.1749], ["N", 0.8333, 0.1667, 0.1749], ["Ga", 0.0, 0.5, 0.2155], ["Ga", 0.1667, 0.8333, 0.2155], ["Ga", 0.0, 0.0, 0.2155], ["Ga", 0.1667, 0.3333, 0.2155], ["Ga", 0.3333, 0.6667, 0.2155], ["Ga", 0.3333, 0.1667, 0.2155], ["Ga", 0.5, 0.5, 0.2155], ["Ga", 0.6667, 0.8333, 0.2155], ["Ga", 0.5, 0.0, 0.2155], ["Ga", 0.6667, 0.3333, 0.2155], ["Ga", 0.8333, 0.6667, 0.2155], ["Ga", 0.8333, 0.1667, 0.2155], ["N", 0.1667, 0.6667, 0.2288], ["N", 0.3333, 1.0, 0.2288], ["N", 0.1667, 0.1667, 0.2288], ["N", 0.3333, 0.5, 0.2288], ["N", 0.5, 0.8333, 0.2288], ["N", 0.5, 0.3333, 0.2288], ["N", 0.6667, 0.6667, 0.2288], ["N", 0.8333, 1.0, 0.2288], ["N", 0.6667, 0.1667, 0.2288], ["N", 0.8333, 0.5, 0.2288], ["N", 0.0, 0.8333, 0.2288], ["N", 1.0, 0.3333, 0.2288], ["H", 0.3333, 1.0, 0.2499], ["H", 0.1667, 0.1667, 0.2499], ["H", 0.3333, 0.5, 0.2499], ["H", 0.5, 0.8333, 0.2499], ["H", 0.6667, 0.6667, 0.2499], ["H", 0.6667, 0.1667, 0.2499], ["H", 0.8333, 0.5, 0.2499], ["H", 0.0, 0.8333, 0.2499], ["H", 1.0, 0.3333, 0.2499], ["Zr", 0.452, 0.5549, 0.8506], ["O", 0.0823, 0.7469, 0.8509], ["O", 0.8572, 0.093, 0.8553], ["Pr", 0.8124, 0.3318, 0.6446], ["O", 0.8309, 0.1873, 0.6789], ["O", 0.7044, 0.0462, 0.9044], ["N", 0.2371, 0.5681, 0.677], ["O", 0.035, 0.5052, 0.9637], ["N", 0.6899, 0.4176, 0.6194], ["O", 0.4724, 0.0172, 0.8474], ["Zr", 0.3225, 0.9177, 0.7498], ["Pr", 0.7975, 0.988, 0.6519], ["O", 0.4469, 0.3939, 0.9166], ["N", 0.5448, 0.0518, 0.7581], ["Pr", 0.8632, 0.5133, 0.934], ["O", 0.2749, 0.7319, 0.7304], ["Pr", 0.5193, 0.662, 0.6525], ["Pr", 0.2952, 0.8158, 0.6797], ["O", 0.5745, 0.2247, 0.664], ["N", 0.143, 0.3203, 0.6247], ["O", 0.8563, 0.5268, 0.676], ["O", 0.4775, 0.4941, 0.6203], ["Pr", 0.1957, 0.2919, 0.7792], ["O", 0.6484, 0.9604, 0.8101], ["Zr", 0.1747, 0.5104, 0.6379], ["Pr", 0.0876, 0.857, 0.8043], ["N", 0.6238, 0.3452, 0.7213], ["O", 0.7832, 0.7486, 0.673], ["N", 0.3138, 0.8575, 0.7918], ["Pr", 0.265, 0.981, 0.8691], ["N", 0.8201, 0.6606, 0.7315], ["O", 0.5402, 0.8813, 0.6789], ["Pr", 0.6832, 0.6195, 0.7754], ["N", 0.8598, 0.1827, 0.9575], ["O", 0.7491, 0.5704, 0.9002], ["Pr", 0.1377, 0.5688, 0.8661], ["O", 0.0995, 0.8323, 0.7522], ["N", 0.3955, 0.4598, 0.8085], ["Pr", 0.3735, 0.253, 0.7128], ["O", 0.0154, 0.5364, 0.6212], ["Pr", 0.2605, 0.1722, 0.9356], ["O", 0.3539, 0.2176, 0.8525], ["Zr", 0.8668, 0.254, 0.8872], ["O", 0.6047, 0.2406, 0.804], ["Zr", 0.8716, 0.9925, 0.819], ["Zr", 0.5014, 0.0205, 0.8052], ["Pr", 0.9811, 0.5869, 0.7412], ["O", 0.3887, 0.1265, 0.9662], ["O", 0.8182, 0.247, 0.7425], ["Zr", 0.6496, 0.2776, 0.7587], ["O", 0.3384, 0.1805, 0.6225], ["N", 0.9945, 0.9795, 0.6253], ["Pr", 0.604, 0.9154, 0.864], ["O", 0.647, 0.8244, 0.9584], ["O", 0.2678, 0.446, 0.8695], ["Pr", 0.9238, 0.7148, 0.6422], ["O", 0.0901, 0.8198, 0.6738], ["O", 0.0383, 0.0202, 0.9604], ["N", 0.9405, 0.1393, 0.7896], ["N", 0.8295, 0.7959, 0.8042], ["Pr", 0.8061, 0.6845, 0.8583], ["Pr", 0.8539, 0.9868, 0.9327], ["Pr", 0.5557, 0.329, 0.8842], ["O", 0.798, 0.6587, 0.9591], ["Zr", 0.5144, 0.3482, 0.642], ["O", 0.1348, 0.0445, 0.8961], ["O", 0.1285, 0.1457, 0.6822], ["O", 0.3374, 0.6745, 0.6204], ["O", 0.4169, 0.0995, 0.9068], ["Pr", 0.7312, 0.9911, 0.7583], ["O", 0.8215, 0.4709, 0.7754], ["Pr", 0.1267, 0.1996, 0.866], ["Pr", 0.3519, 0.6593, 0.7923], ["N", 0.2447, 0.367, 0.7326], ["O", 0.8857, 0.0193, 0.7227], ["Pr", 0.591, 0.1233, 0.9389], ["N", 0.6158, 0.7128, 0.8772], ["Zr", 0.4653, 0.3173, 0.8166], ["O", 0.2061, 0.345, 0.9615], ["O", 0.9398, 0.3742, 0.8509], ["Pr", 0.6146, 0.1174, 0.7006], ["Pr", 0.3814, 0.5923, 0.7184], ["O", 0.7254, 0.2959, 0.9052], ["O", 0.7939, 0.1396, 0.6198], ["Pr", 0.8968, 0.3281, 0.8039], ["Zr", 0.043, 0.3471, 0.9419], ["O", 0.3949, 0.7003, 0.8402], ["O", 0.0056, 0.2017, 0.9085], ["N", 0.6097, 0.4813, 0.8427], ["Zr", 0.1566, 0.1554, 0.6409], ["O", 0.5448, 0.7156, 0.7583], ["N", 0.3333, 0.1275, 0.7729], ["N", 0.0148, 0.4461, 0.906], ["N", 0.2765, 0.1117, 0.7975], ["Pr", 0.9809, 0.8829, 0.7112], ["Pr", 0.5988, 0.6202, 0.9259], ["O", 0.6639, 0.8181, 0.6201], ["O", 0.1189, 0.4703, 0.7893], ["O", 0.6834, 0.3382, 0.9607], ["O", 0.3568, 0.0154, 0.7101], ["Zr", 0.707, 0.5312, 0.6984], ["Pr", 0.0146, 0.2514, 0.7103], ["N", 0.4292, 0.259, 0.7662], ["O", 0.0477, 0.0024, 0.8359], ["N", 0.5048, 0.4587, 0.6793]]}, "structure_after_r2scan": {"lattice_angstrom": [[9.567, 5.524, 0.0], [-9.567, 5.524, 0.0], [0.0, 0.0, 48.206]], "sites_fractional": [["Ga", 0.0029, 0.5024, 0.5818], ["Ga", 0.1539, 0.8222, 0.5913], ["Ga", 0.9936, 0.9949, 0.5841], ["Ga", 0.1614, 0.3274, 0.5838], ["Ga", 0.333, 0.6692, 0.5819], ["Ga", 0.3316, 0.1662, 0.5825], ["Ga", 0.493, 0.4988, 0.583], ["Ga", 0.6686, 0.8359, 0.583], ["Ga", 0.4977, 0.0027, 0.5761], ["Ga", 0.6657, 0.3457, 0.5832], ["Ga", 0.8282, 0.6614, 0.5739], ["Ga", 0.8296, 0.1653, 0.5831], ["N", 0.1673, 0.6662, 0.5688], ["N", 0.3286, 0.9988, 0.57], ["N", 0.1633, 0.1625, 0.5695], ["N", 0.3282, 0.4984, 0.5691], ["N", 0.5015, 0.8357, 0.569], ["N", 0.4949, 0.334, 0.5687], ["N", 0.661, 0.6642, 0.5688], ["N", 0.8312, 0.0009, 0.5688], ["N", 0.6648, 0.1737, 0.5694], ["N", 0.8373, 0.4999, 0.5672], ["N", 0.9933, 0.8321, 0.5686], ["N", 0.9966, 0.3318, 0.5694], ["Ga", 0.1667, 0.6677, 0.5291], ["Ga", 0.3298, 0.999, 0.5288], ["Ga", 0.1659, 0.1662, 0.5289], ["Ga", 0.3316, 0.4991, 0.5288], ["Ga", 0.4998, 0.8322, 0.5279], ["Ga", 0.4988, 0.333, 0.5285], ["Ga", 0.6638, 0.6664, 0.5276], ["Ga", 0.8341, 0.0003, 0.5287], ["Ga", 0.668, 0.1689, 0.5282], ["Ga", 0.8347, 0.4983, 0.5269], ["Ga", 0.0028, 0.8365, 0.5285], ["Ga", 0.0003, 0.3334, 0.5289], ["N", 0.0, 0.5, 0.5149], ["N", 0.1667, 0.8333, 0.5149], ["N", 0.0, 0.0, 0.5149], ["N", 0.1667, 0.3333, 0.5149], ["N", 0.3333, 0.6667, 0.5149], ["N", 0.3333, 0.1667, 0.5149], ["N", 0.5, 0.5, 0.5149], ["N", 0.6667, 0.8333, 0.5149], ["N", 0.5, 0.0, 0.5149], ["N", 0.6667, 0.3333, 0.5149], ["N", 0.8333, 0.6667, 0.5149], ["N", 0.8333, 0.1667, 0.5149], ["Ga", 0.0, 0.5, 0.4743], ["Ga", 0.1667, 0.8333, 0.4743], ["Ga", 0.0, 0.0, 0.4743], ["Ga", 0.1667, 0.3333, 0.4743], ["Ga", 0.3333, 0.6667, 0.4743], ["Ga", 0.3333, 0.1667, 0.4743], ["Ga", 0.5, 0.5, 0.4743], ["Ga", 0.6667, 0.8333, 0.4743], ["Ga", 0.5, 0.0, 0.4743], ["Ga", 0.6667, 0.3333, 0.4743], ["Ga", 0.8333, 0.6667, 0.4743], ["Ga", 0.8333, 0.1667, 0.4743], ["N", 0.1667, 0.6667, 0.461], ["N", 0.3333, 1.0, 0.461], ["N", 0.1667, 0.1667, 0.461], ["N", 0.3333, 0.5, 0.461], ["N", 0.5, 0.8333, 0.461], ["N", 0.5, 0.3333, 0.461], ["N", 0.6667, 0.6667, 0.461], ["N", 0.8333, 1.0, 0.461], ["N", 0.6667, 0.1667, 0.461], ["N", 0.8333, 0.5, 0.461], ["N", 0.0, 0.8333, 0.461], ["N", 1.0, 0.3333, 0.461], ["Ga", 0.1667, 0.6667, 0.4204], ["Ga", 0.3333, 1.0, 0.4204], ["Ga", 0.1667, 0.1667, 0.4204], ["Ga", 0.3333, 0.5, 0.4204], ["Ga", 0.5, 0.8333, 0.4204], ["Ga", 0.5, 0.3333, 0.4204], ["Ga", 0.6667, 0.6667, 0.4204], ["Ga", 0.8333, 1.0, 0.4204], ["Ga", 0.6667, 0.1667, 0.4204], ["Ga", 0.8333, 0.5, 0.4204], ["Ga", 0.0, 0.8333, 0.4204], ["Ga", 1.0, 0.3333, 0.4204], ["N", 0.0, 0.5, 0.4071], ["N", 0.1667, 0.8333, 0.4071], ["N", 0.0, 0.0, 0.4071], ["N", 0.1667, 0.3333, 0.4071], ["N", 0.3333, 0.6667, 0.4071], ["N", 0.3333, 0.1667, 0.4071], ["N", 0.5, 0.5, 0.4071], ["N", 0.6667, 0.8333, 0.4071], ["N", 0.5, 0.0, 0.4071], ["N", 0.6667, 0.3333, 0.4071], ["N", 0.8333, 0.6667, 0.4071], ["N", 0.8333, 0.1667, 0.4071], ["Ga", 0.0, 0.5, 0.3665], ["Ga", 0.1667, 0.8333, 0.3665], ["Ga", 0.0, 0.0, 0.3665], ["Ga", 0.1667, 0.3333, 0.3665], ["Ga", 0.3333, 0.6667, 0.3665], ["Ga", 0.3333, 0.1667, 0.3665], ["Ga", 0.5, 0.5, 0.3665], ["Ga", 0.6667, 0.8333, 0.3665], ["Ga", 0.5, 0.0, 0.3665], ["Ga", 0.6667, 0.3333, 0.3665], ["Ga", 0.8333, 0.6667, 0.3665], ["Ga", 0.8333, 0.1667, 0.3665], ["N", 0.1667, 0.6667, 0.3533], ["N", 0.3333, 1.0, 0.3533], ["N", 0.1667, 0.1667, 0.3533], ["N", 0.3333, 0.5, 0.3533], ["N", 0.5, 0.8333, 0.3533], ["N", 0.5, 0.3333, 0.3533], ["N", 0.6667, 0.6667, 0.3533], ["N", 0.8333, 1.0, 0.3533], ["N", 0.6667, 0.1667, 0.3533], ["N", 0.8333, 0.5, 0.3533], ["N", 0.0, 0.8333, 0.3533], ["N", 1.0, 0.3333, 0.3533], ["H", 0.3333, 1.0, 0.3321], ["H", 0.1667, 0.1667, 0.3321], ["H", 0.3333, 0.5, 0.3321], ["H", 0.5, 0.8333, 0.3321], ["H", 0.6667, 0.6667, 0.3321], ["H", 0.6667, 0.1667, 0.3321], ["H", 0.8333, 0.5, 0.3321], ["H", 0.0, 0.8333, 0.3321], ["H", 1.0, 0.3333, 0.3321], ["Ga", 0.0026, 0.4986, 0.0007], ["Ga", 0.1669, 0.834, 0.007], ["Ga", 0.0074, 0.0051, 0.9977], ["Ga", 0.1719, 0.3325, 0.9994], ["Ga", 0.3397, 0.678, 0.0002], ["Ga", 0.3409, 0.1604, 0.0006], ["Ga", 0.5016, 0.5009, 0.0069], ["Ga", 0.668, 0.8331, 0.9969], ["Ga", 0.495, 0.9866, 0.9964], ["Ga", 0.6697, 0.3316, 0.9986], ["Ga", 0.8297, 0.6646, 0.9965], ["Ga", 0.8353, 0.1679, 0.9966], ["N", 0.1688, 0.6671, 0.0139], ["N", 0.3357, 0.9947, 0.0152], ["N", 0.1752, 0.1682, 0.0129], ["N", 0.3343, 0.5046, 0.0128], ["N", 0.5079, 0.8324, 0.0143], ["N", 0.5036, 0.3339, 0.0134], ["N", 0.6694, 0.6686, 0.013], ["N", 0.837, 0.9998, 0.0113], ["N", 0.6662, 0.1631, 0.012], ["N", 0.8353, 0.5018, 0.0124], ["N", 0.9978, 0.8319, 0.0119], ["N", 0.0044, 0.332, 0.0131], ["Ga", 0.1668, 0.6652, 0.0548], ["Ga", 0.336, 0.0007, 0.0549], ["Ga", 0.1674, 0.1666, 0.0533], ["Ga", 0.3318, 0.5005, 0.0544], ["Ga", 0.5023, 0.8343, 0.0538], ["Ga", 0.501, 0.3319, 0.0543], ["Ga", 0.669, 0.6698, 0.0539], ["Ga", 0.8331, 0.0005, 0.0522], ["Ga", 0.6667, 0.1652, 0.0525], ["Ga", 0.8329, 0.5002, 0.0529], ["Ga", 0.9972, 0.8333, 0.0536], ["Ga", 0.9993, 0.3316, 0.0533], ["N", 0.0, 0.5, 0.0672], ["N", 0.1667, 0.8333, 0.0672], ["N", 0.0, 0.0, 0.0672], ["N", 0.1667, 0.3333, 0.0672], ["N", 0.3333, 0.6667, 0.0672], ["N", 0.3333, 0.1667, 0.0672], ["N", 0.5, 0.5, 0.0672], ["N", 0.6667, 0.8333, 0.0672], ["N", 0.5, 0.0, 0.0672], ["N", 0.6667, 0.3333, 0.0672], ["N", 0.8333, 0.6667, 0.0672], ["N", 0.8333, 0.1667, 0.0672], ["Ga", 0.0, 0.5, 0.1078], ["Ga", 0.1667, 0.8333, 0.1078], ["Ga", 0.0, 0.0, 0.1078], ["Ga", 0.1667, 0.3333, 0.1078], ["Ga", 0.3333, 0.6667, 0.1078], ["Ga", 0.3333, 0.1667, 0.1078], ["Ga", 0.5, 0.5, 0.1078], ["Ga", 0.6667, 0.8333, 0.1078], ["Ga", 0.5, 0.0, 0.1078], ["Ga", 0.6667, 0.3333, 0.1078], ["Ga", 0.8333, 0.6667, 0.1078], ["Ga", 0.8333, 0.1667, 0.1078], ["N", 0.1667, 0.6667, 0.121], ["N", 0.3333, 1.0, 0.121], ["N", 0.1667, 0.1667, 0.121], ["N", 0.3333, 0.5, 0.121], ["N", 0.5, 0.8333, 0.121], ["N", 0.5, 0.3333, 0.121], ["N", 0.6667, 0.6667, 0.121], ["N", 0.8333, 1.0, 0.121], ["N", 0.6667, 0.1667, 0.121], ["N", 0.8333, 0.5, 0.121], ["N", 0.0, 0.8333, 0.121], ["N", 1.0, 0.3333, 0.121], ["Ga", 0.1667, 0.6667, 0.1616], ["Ga", 0.3333, 1.0, 0.1616], ["Ga", 0.1667, 0.1667, 0.1616], ["Ga", 0.3333, 0.5, 0.1616], ["Ga", 0.5, 0.8333, 0.1616], ["Ga", 0.5, 0.3333, 0.1616], ["Ga", 0.6667, 0.6667, 0.1616], ["Ga", 0.8333, 1.0, 0.1616], ["Ga", 0.6667, 0.1667, 0.1616], ["Ga", 0.8333, 0.5, 0.1616], ["Ga", 0.0, 0.8333, 0.1616], ["Ga", 1.0, 0.3333, 0.1616], ["N", 0.0, 0.5, 0.1749], ["N", 0.1667, 0.8333, 0.1749], ["N", 0.0, 0.0, 0.1749], ["N", 0.1667, 0.3333, 0.1749], ["N", 0.3333, 0.6667, 0.1749], ["N", 0.3333, 0.1667, 0.1749], ["N", 0.5, 0.5, 0.1749], ["N", 0.6667, 0.8333, 0.1749], ["N", 0.5, 0.0, 0.1749], ["N", 0.6667, 0.3333, 0.1749], ["N", 0.8333, 0.6667, 0.1749], ["N", 0.8333, 0.1667, 0.1749], ["Ga", 0.0, 0.5, 0.2155], ["Ga", 0.1667, 0.8333, 0.2155], ["Ga", 0.0, 0.0, 0.2155], ["Ga", 0.1667, 0.3333, 0.2155], ["Ga", 0.3333, 0.6667, 0.2155], ["Ga", 0.3333, 0.1667, 0.2155], ["Ga", 0.5, 0.5, 0.2155], ["Ga", 0.6667, 0.8333, 0.2155], ["Ga", 0.5, 0.0, 0.2155], ["Ga", 0.6667, 0.3333, 0.2155], ["Ga", 0.8333, 0.6667, 0.2155], ["Ga", 0.8333, 0.1667, 0.2155], ["N", 0.1667, 0.6667, 0.2288], ["N", 0.3333, 1.0, 0.2288], ["N", 0.1667, 0.1667, 0.2288], ["N", 0.3333, 0.5, 0.2288], ["N", 0.5, 0.8333, 0.2288], ["N", 0.5, 0.3333, 0.2288], ["N", 0.6667, 0.6667, 0.2288], ["N", 0.8333, 1.0, 0.2288], ["N", 0.6667, 0.1667, 0.2288], ["N", 0.8333, 0.5, 0.2288], ["N", 0.0, 0.8333, 0.2288], ["N", 1.0, 0.3333, 0.2288], ["H", 0.3333, 1.0, 0.2499], ["H", 0.1667, 0.1667, 0.2499], ["H", 0.3333, 0.5, 0.2499], ["H", 0.5, 0.8333, 0.2499], ["H", 0.6667, 0.6667, 0.2499], ["H", 0.6667, 0.1667, 0.2499], ["H", 0.8333, 0.5, 0.2499], ["H", 0.0, 0.8333, 0.2499], ["H", 1.0, 0.3333, 0.2499], ["Zr", 0.4289, 0.5448, 0.8499], ["O", 0.0665, 0.7438, 0.8506], ["O", 0.8434, 0.081, 0.8566], ["Pr", 0.8055, 0.3333, 0.6469], ["O", 0.8141, 0.1814, 0.6806], ["O", 0.6882, 0.0417, 0.9048], ["N", 0.2195, 0.5499, 0.6773], ["O", 0.0249, 0.5077, 0.9631], ["N", 0.6865, 0.4209, 0.6192], ["O", 0.4467, 0.9961, 0.8485], ["Zr", 0.3077, 0.9082, 0.7501], ["Pr", 0.817, 0.0012, 0.6528], ["O", 0.4398, 0.399, 0.9174], ["N", 0.5487, 0.0428, 0.7559], ["Pr", 0.8424, 0.4995, 0.9332], ["O", 0.2621, 0.7196, 0.7316], ["Pr", 0.5272, 0.6778, 0.6536], ["Pr", 0.2688, 0.7902, 0.6834], ["O", 0.5671, 0.2288, 0.664], ["N", 0.1491, 0.3128, 0.6235], ["O", 0.8465, 0.5277, 0.6756], ["O", 0.4818, 0.5018, 0.6211], ["Pr", 0.1831, 0.2581, 0.7793], ["O", 0.6325, 0.9483, 0.8126], ["Zr", 0.1763, 0.5004, 0.6376], ["Pr", 0.0822, 0.8581, 0.8036], ["N", 0.6088, 0.3176, 0.7207], ["O", 0.7805, 0.7737, 0.6721], ["N", 0.3031, 0.8481, 0.7914], ["Pr", 0.2412, 0.9788, 0.869], ["N", 0.7943, 0.6389, 0.7328], ["O", 0.5119, 0.868, 0.6785], ["Pr", 0.667, 0.5954, 0.7766], ["N", 0.8563, 0.1872, 0.9576], ["O", 0.7411, 0.5677, 0.8991], ["Pr", 0.1251, 0.5663, 0.865], ["O", 0.0913, 0.8328, 0.7528], ["N", 0.3568, 0.4376, 0.8105], ["Pr", 0.3645, 0.2356, 0.7186], ["O", 0.0081, 0.5085, 0.6214], ["Pr", 0.2479, 0.1775, 0.9341], ["O", 0.3365, 0.2105, 0.8528], ["Zr", 0.8534, 0.2515, 0.887], ["O", 0.599, 0.2234, 0.8053], ["Zr", 0.8615, 0.9859, 0.8195], ["Zr", 0.4849, 0.0083, 0.8073], ["Pr", 0.971, 0.561, 0.7476], ["O", 0.3726, 0.1317, 0.9649], ["O", 0.8451, 0.3029, 0.745], ["Zr", 0.6385, 0.265, 0.7596], ["O", 0.3413, 0.1858, 0.6224], ["N", 0.9932, 0.9837, 0.6233], ["Pr", 0.593, 0.9099, 0.8643], ["O", 0.6549, 0.8188, 0.9588], ["O", 0.2543, 0.4419, 0.8716], ["Pr", 0.9278, 0.7255, 0.6443], ["O", 0.0786, 0.8246, 0.6776], ["O", 0.0337, 0.0226, 0.9604], ["N", 0.9266, 0.1297, 0.7897], ["N", 0.8127, 0.79, 0.8035], ["Pr", 0.7856, 0.6719, 0.8557], ["Pr", 0.8475, 0.9954, 0.9333], ["Pr", 0.5378, 0.3293, 0.8837], ["O", 0.7984, 0.6541, 0.9592], ["Zr", 0.5114, 0.3527, 0.6424], ["O", 0.113, 0.0462, 0.8963], ["O", 0.0582, 0.1168, 0.6786], ["O", 0.3394, 0.6666, 0.6207], ["O", 0.3957, 0.1006, 0.9064], ["Pr", 0.6919, 0.9354, 0.7616], ["O", 0.7959, 0.4647, 0.78], ["Pr", 0.1093, 0.1988, 0.8649], ["Pr", 0.3245, 0.6376, 0.7911], ["N", 0.2224, 0.3438, 0.733], ["O", 0.8536, 0.0004, 0.7266], ["Pr", 0.5642, 0.1173, 0.9376], ["N", 0.6016, 0.7065, 0.8764], ["Zr", 0.4457, 0.3016, 0.8153], ["O", 0.197, 0.346, 0.9611], ["O", 0.9419, 0.3612, 0.8502], ["Pr", 0.5913, 0.096, 0.6996], ["Pr", 0.3625, 0.5601, 0.717], ["O", 0.7084, 0.2921, 0.9029], ["O", 0.8029, 0.1531, 0.6203], ["Pr", 0.8822, 0.3154, 0.8028], ["Zr", 0.0357, 0.3518, 0.9415], ["O", 0.3702, 0.6861, 0.8396], ["O", 0.9961, 0.2079, 0.9081], ["N", 0.5912, 0.4716, 0.8407], ["Zr", 0.1509, 0.147, 0.6413], ["O", 0.5193, 0.6908, 0.7594], ["N", 0.326, 0.1329, 0.7687], ["N", 0.9998, 0.4465, 0.9056], ["N", 0.2736, 0.1039, 0.7963], ["Pr", 0.9489, 0.8608, 0.7136], ["Pr", 0.5992, 0.6263, 0.9241], ["O", 0.6693, 0.8276, 0.6205], ["O", 0.0882, 0.4869, 0.7851], ["O", 0.6714, 0.3303, 0.9609], ["O", 0.3433, 0.0048, 0.7104], ["Zr", 0.6911, 0.5047, 0.7005], ["Pr", 0.982, 0.2316, 0.7154], ["N", 0.4429, 0.2853, 0.7678], ["O", 0.0436, 0.0052, 0.8349], ["N", 0.4962, 0.4625, 0.6822]]}, "definitions": "The barrier for holes is the channel's valence edge less the insulator's, and that for electrons is the insulator's conduction edge less the channel's. By our own rule, the glass's valence edge passes over one filled level for every 20 anions, which in oxides usually puts it 0.2 to 0.7 eV under the highest, and with nitrogen can put it further. Its conduction edge passes over up to as many empty levels that are spread over fewer than ten atoms.", "run_times": ["r²SCAN and HSE06 on the channel's crystal in our DFT code (4 atoms): 11 s on 16 vCPUs (Intel Xeon).", "melt, quench and vibrations of the glass with PET-MAD, 6 runs (97 atoms): 1,571 to 1,630 s each on 4 vCPUs (AMD EPYC).", "r²SCAN relaxation of the glass in our DFT code, 6 runs (97 atoms): 340 to 2,204 s each on 16 vCPUs (AMD EPYC, Intel Xeon).", "levels of the glass in our DFT code, once with HSE06 and twice with dielectric-dependent PBE0, 6 runs (97 atoms): 282 to 773 s each on 16 vCPUs (AMD EPYC, Intel Xeon).", "melt and quench of the insulator on the channel with PET-MAD, 10 runs (273 atoms): 1,049 to 1,931 s each on 16 vCPUs (AMD EPYC).", "r²SCAN relaxation of the stack in our DFT code, 10 runs (363 atoms): 423 to 1,764 s each on 16 vCPUs (AMD EPYC, Intel Xeon)."]}